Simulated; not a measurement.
{"formula": "RbPtIrO6", "space_group": "P312", "property": "effective masses", "method": {"name": "r²SCAN without spin–orbit coupling or phonons, as the bare bands' conductivity masses, averaged over each edge's carriers at 300 K", "program": "The DFT code and BoltzTraP2 26.3.1"}, "notes": ["A carrier's mass is the harmonic mean over directions.", "The distance to the next band is the least at one k-point, among the states within 0.1 eV of the edge.", "Spin–orbit coupling on its heavy atoms can change the masses markedly.", "Coordinates of k are in the reciprocal axes of the conventional cell.", "The remaining notes are on the crystal's structure and ground state.", "With spin–orbit coupling a gap in r²SCAN is usually too narrow, so it needn't be nearer the real one than the gap without."], "caution": "Some of these results are doubtful; see the notes after them.", "values": {"electron_mass_mₑ": 1.3, "electron_masses_by_direction_mₑ": {"in the ab plane": 0.86, "along c": 22}, "electron_density_of_states_mass_mₑ": 3.0, "effective_density_of_conduction_states_at_300_K_per_cm3": 1.3e+20, "conduction_bottom_at": "near k = (0, 0, 0.26)", "distance_to_the_next_conduction_band_eV": 0.0, "hole_mass_mₑ": 11, "hole_masses_by_direction_mₑ": {"in the ab plane": 18, "along c": 5.8}, "hole_density_of_states_mass_mₑ": 15, "effective_density_of_valence_states_at_300_K_per_cm3": 1.5e+21, "valence_top_at": "A", "distance_to_the_next_valence_band_eV": 0.19}, "structure": {"cell": {"a": 5.273, "c": 6.154}, "sites": [["Rb", "1a", 0, 0, 0], ["Pt", "1d", "1/3", "2/3", 0.5], ["Ir", "1f", "2/3", "1/3", 0.5], ["O", "6l", 0.3994, 0.0073, 0.6748]], "relaxed_in": "r²SCAN", "starting_structure": "a calculated one from the Alexandria database"}, "ground_state": {"method": "r²SCAN", "program": "dft", "energy_above_hull_meV_per_atom": 43, "magnetic_order": "none"}, "notes_on_the_results": {"notes": ["HSE06 puts the valence top near k = (0.35, 0.3, 0.43), so the holes' masses may differ from these.", "The remaining notes are on the crystal's structure and ground state.", "In r²SCAN, a gap as narrow as this crystal's is often half the real one, or less.", "Spin–orbit coupling takes the ground state's density of states at the Fermi level from 0.00 to 0.07 per eV per atom."], "on_the_method": {"known_error": "We have no test on bands as narrow as its holes', whose masses depend strongly on the functional, and whose real carriers often hop as small polarons."}}, "run_times": {"this_property": ["r²SCAN single point with band energies, 3 runs (9 atoms, 180 k-points): from 13 s (bands at 2 k-points) to 35 s (bands at 113 k-points) on 4 vCPUs (Intel Xeon), summing to 77 s.", "r²SCAN single point with band energies, 3 runs (9 atoms, 180 k-points): from 6 s (bands at 208 k-points) to 21 s (bands at 320 k-points) on 16 vCPUs, summing to 42 s.", "BoltzTraP2, band interpolation and Boltzmann transport (9 atoms, 4 bands, 340 irreducible k-points): 8 s on 4 vCPUs (AMD EPYC).", "Together these used 17 vCPU-minutes."]}}